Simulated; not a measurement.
{"material": "amorphous SiO₂/largely crystalline HfO₂ with an oxide layer of 75% In and 25% La", "family": "dipole layers between amorphous silica and largely crystalline hafnia", "design": {"dopant": "La", "codopant": "In", "share": 75}, "added_cations_1e14_per_cm2": {"In": 5.44, "La": 1.81}, "method": "Learned potentials made this structure. NEP89 quenched the two films, and PET-MAD relaxed them, and then, with every mass set to 25 u, melted the middle of the stack at 5000 K, held it at 3200 K for 4.5 ps, cooled it to 1400 K in 9 ps and then to 100 K, and relaxed it. r²SCAN at 500 eV (PAW, Γ point, dipole correction) then relaxed it for up to 12 steps, towards 0.12 eV/Å. Atoms tagged 0 stayed where the potentials put them, and those tagged 2 moved as one body. The undoped stacks' and crystalline oxides' values were calculated beforehand in the DFT code, with the same PAW files. A threshold shift is the vacuum step of a blank, which is the same stack with a layer of HfO₂, less this stack's.", "check_against_measurements": "This method missed its check: for six elements, differences between mean shifts were 0.32 V off, where 0.25 was allowed and predicting no change gives 0.44. That supports a large change's direction, and not its size. The other quantities are unchecked. No measured shift was compared for In.", "limits": "There is no silicon channel, gate metal or fixed charge, and the layer was put at the interface by hand. The potentials have no explicit long-range electrostatics. PET-MAD's energies favour large dipoles more than r²SCAN's do, so it probably exaggerates differences between layers. The slab's free faces can set its gap. The melt's height is fixed by an assumed volume for each oxide, which the added thickness mostly repeats.", "note": "This is one small glass. Its step scatters from glass to glass by 0.6 to 1.2 V, depending on the layer, so only the mean of many is a prediction. A state's shares are as the DFT code divides it among the atoms, and another division would give other shares.", "zero_of_the_shifts": "The blank only adds HfO₂ to HfO₂, which should shift nothing, yet its vacuum step lies 0.26 ± 0.05 V from that of the stack with no layer, for an unknown cause. So the zero of these shifts is unsure by about that much, and those from the blank were mostly more negative than the measured ones. This layer's mean shift is negative from the blank and positive from the stack with no layer, so the calculation doesn't show which way it moves a threshold.", "threshold_shift_of_all_cells_V": {"mean": -0.252, "standard_error": 0.069, "cells": 127, "mean_from_the_stack_with_no_layer": 0.016}, "r2SCAN": {"vacuum_step_hafnia_less_silica_eV": -1.715, "slab_gap_eV": 3.408, "highest_filled_state_shares": {"O": 0.95, "Si": 0.02, "Hf": 0.0, "In": 0.03, "La": 0.0}, "lowest_empty_state_shares": {"O": 0.57, "Si": 0.03, "Hf": 0.04, "In": 0.33, "La": 0.03}, "threshold_shift_V": -0.146, "largest_force_left_eV_per_angstrom": 0.103, "dopants": {"In": {"effective_coordination_number": 4.73, "oxygen_bond_angstrom": 2.126, "share_of_its_oxygens_on_Si": 0.39, "share_of_its_oxygens_on_Hf": 0.57}, "La": {"effective_coordination_number": 4.64, "oxygen_bond_angstrom": 2.391, "share_of_its_oxygens_on_Si": 0.33, "share_of_its_oxygens_on_Hf": 0.67}}, "Si_O_Si_bridges": 43, "oxygens_on_one_Si": 10, "O_O_bonds": 0}, "structure_from_the_learned_potentials": {"cell_angstrom": [10.5, 10.5, 29.0], "elements": "O O O O Si O Si O O O O O Si O O Si Si Si O Si Si O O O Si O Si O O Si O O O Si O O O O O Si Si O O Si O O O O O Si Si O O O O O O Si Si O Si O O O Si Si O O Si O O Si O Hf Hf O O O O O O O O O O O O Hf O O Hf Hf O O O Hf Hf O O Hf O Hf Hf O Hf Hf Hf Hf O O Hf O Hf O O O O O O O O O O Hf O O O O Hf Hf Hf Hf O O O O Hf O Hf O O Hf O O In O O In La In O O O In O O In O O La In O O O", "tags": "01001111001000010100011011110001001000001110110010001011111100011010110121211222221112211222122211121112112111222212111121112122211212222221211111111111111111111111", "positions_angstrom": [[7.958, 3.794, 7.679], [6.007, 8.535, 10.145], [5.118, 6.359, 5.379], [9.864, 5.05, 6.128], [2.878, 9.766, 9.571], [0.706, 2.81, 9.731], [2.829, 4.715, 11.066], [6.163, 10.32, 12.06], [9.252, 0.925, 7.83], [0.346, 1.408, 5.697], [4.17, 4.476, 11.914], [6.62, 9.999, 7.693], [1.799, 3.466, 8.641], [5.679, 4.941, 7.468], [5.818, 0.955, 5.52], [1.793, 7.517, 11.055], [1.825, 1.175, 6.375], [5.919, 8.738, 11.789], [1.164, 7.209, 6.586], [4.845, 2.131, 6.07], [5.746, 4.946, 5.835], [6.479, 3.701, 9.73], [6.443, 2.358, 11.821], [1.703, 10.051, 6.38], [0.926, 1.377, 10.469], [4.735, 8.387, 12.8], [7.859, 6.495, 11.743], [6.845, 5.238, 11.761], [5.318, 7.782, 7.708], [0.31, 5.913, 7.16], [3.46, 8.271, 6.034], [1.562, 4.403, 12.001], [8.858, 8.914, 8.859], [5.643, 9.071, 8.642], [2.702, 8.849, 10.888], [2.117, 8.838, 8.459], [7.311, 4.863, 5.37], [4.976, 3.59, 5.319], [1.847, 2.175, 7.663], [2.095, 8.552, 6.86], [9.514, 7.528, 9.428], [8.055, 6.749, 15.081], [7.916, 0.609, 10.292], [9.296, 1.217, 6.201], [9.141, 6.133, 12.697], [3.006, 3.882, 9.627], [4.357, 10.012, 8.96], [9.771, 6.56, 8.185], [8.39, 6.735, 10.261], [6.4, 3.652, 8.152], [5.002, 7.804, 6.108], [8.697, 2.614, 5.625], [0.348, 7.695, 10.324], [8.28, 0.032, 5.651], [10.404, 0.205, 10.025], [7.217, 7.857, 12.33], [2.645, 6.26, 10.542], [9.026, 0.041, 9.199], [7.309, 0.928, 11.804], [1.477, 7.343, 12.625], [6.719, 10.214, 6.056], [3.318, 1.574, 5.797], [5.481, 2.404, 7.581], [0.749, 1.659, 12.072], [9.407, 6.418, 14.281], [8.514, 4.124, 6.182], [2.363, 0.736, 10.024], [6.064, 8.851, 5.431], [7.161, 3.731, 11.186], [7.657, 3.976, 16.481], [1.253, 4.799, 7.892], [1.365, 8.049, 14.05], [6.374, 2.425, 21.858], [3.744, 9.495, 19.55], [7.838, 2.422, 23.25], [1.564, 1.049, 16.08], [10.157, 2.426, 17.76], [1.12, 5.925, 21.861], [1.121, 9.429, 21.857], [1.123, 2.428, 21.867], [9.096, 9.438, 21.66], [3.885, 7.679, 23.617], [3.106, 6.48, 17.882], [4.733, 0.707, 19.956], [8.167, 7.381, 18.84], [6.691, 4.17, 23.68], [3.848, 9.439, 21.661], [3.199, 5.747, 16.101], [2.323, 7.279, 15.109], [3.883, 4.177, 23.627], [5.261, 7.673, 22.151], [7.843, 5.922, 23.249], [4.827, 7.701, 19.978], [1.446, 7.678, 23.67], [9.099, 2.426, 21.668], [5.255, 0.675, 22.15], [3.762, 2.628, 19.576], [6.55, 8.879, 16.234], [4.904, 6.66, 15.452], [0.005, 0.678, 22.152], [6.609, 3.726, 14.002], [10.498, 3.972, 16.405], [9.106, 9.223, 19.38], [6.696, 7.673, 23.676], [9.513, 5.907, 19.41], [0.855, 0.649, 17.943], [7.843, 9.426, 23.246], [9.136, 2.594, 19.54], [4.751, 9.413, 17.873], [10.081, 0.696, 19.848], [2.593, 5.925, 23.246], [6.37, 9.424, 21.861], [2.592, 2.426, 23.255], [9.13, 4.177, 23.624], [2.758, 4.305, 19.558], [1.439, 0.675, 23.679], [10.098, 2.602, 14.543], [4.385, 4.056, 15.577], [7.349, 2.026, 18.727], [8.038, 4.434, 19.408], [9.13, 0.674, 23.625], [10.363, 7.687, 20.038], [2.536, 1.852, 18.219], [4.068, 5.776, 19.468], [6.688, 0.675, 23.676], [7.278, 9.812, 18.78], [3.881, 0.678, 23.623], [1.442, 4.179, 23.682], [0.008, 7.678, 22.148], [6.578, 3.906, 18.209], [6.148, 0.591, 17.583], [0.007, 4.174, 22.156], [10.182, 5.456, 17.607], [9.098, 5.928, 21.664], [9.135, 7.679, 23.617], [3.85, 5.923, 21.664], [2.592, 9.43, 23.245], [3.848, 2.43, 21.669], [5.255, 4.171, 22.155], [4.974, 2.557, 17.837], [6.372, 5.921, 21.865], [3.396, 2.244, 16.273], [10.393, 4.122, 20.095], [3.164, 2.065, 14.172], [1.292, 1.125, 14.0], [4.706, 0.747, 16.028], [1.948, 4.044, 16.284], [6.465, 5.34, 15.333], [8.531, 9.357, 15.566], [10.324, 3.664, 12.604], [10.253, 5.132, 14.696], [9.901, 9.697, 17.557], [5.702, 5.778, 18.055], [7.95, 2.333, 14.731], [10.273, 7.829, 14.484], [1.774, 9.594, 14.075], [4.644, 3.292, 13.436], [1.942, 9.817, 18.961], [5.261, 4.088, 19.998], [4.432, 8.966, 14.975], [6.268, 7.876, 18.132], [8.245, 0.904, 13.139], [7.542, 0.899, 16.144], [8.728, 3.462, 11.375]]}, "structure_after_r2SCAN": {"cell_angstrom": [10.5, 10.5, 29.0], "elements": "O O O O Si O Si O O O O O Si O O Si Si Si O Si Si O O O Si O Si O O Si O O O Si O O O O O Si Si O O Si O O O O O Si Si O O O O O O Si Si O Si O O O Si Si O O Si O O Si O Hf Hf O O O O O O O O O O O O Hf O O Hf Hf O O O Hf Hf O O Hf O Hf Hf O Hf Hf Hf Hf O O Hf O Hf O O O O O O O O O O Hf O O O O Hf Hf Hf Hf O O O O Hf O Hf O O Hf O O In O O In La In O O O In O O In O O La In O O O", "tags": "01001111001000010100011011110001001000001110110010001011111100011010110121211222221112211222122211121112112111222212111121112122211212222221211111111111111111111111", "positions_angstrom": [[7.958, 3.794, 7.679], [6.047, 8.514, 10.113], [5.118, 6.359, 5.379], [9.864, 5.05, 6.128], [2.883, 9.757, 9.566], [0.699, 2.819, 9.716], [2.933, 4.714, 10.98], [6.152, 10.273, 12.04], [9.252, 0.925, 7.83], [0.346, 1.408, 5.697], [4.298, 4.532, 11.8], [6.62, 9.999, 7.693], [1.799, 3.466, 8.641], [5.679, 4.941, 7.468], [5.818, 0.955, 5.52], [1.821, 7.466, 10.972], [1.825, 1.175, 6.375], [5.945, 8.686, 11.744], [1.164, 7.209, 6.586], [4.845, 2.131, 6.07], [5.746, 4.946, 5.835], [6.518, 3.688, 9.727], [6.488, 2.305, 11.758], [1.703, 10.051, 6.38], [0.939, 1.364, 10.407], [4.742, 8.273, 12.685], [7.898, 6.487, 11.705], [6.915, 5.214, 11.734], [5.318, 7.782, 7.708], [0.31, 5.913, 7.16], [3.46, 8.271, 6.034], [1.726, 4.334, 11.964], [8.858, 8.914, 8.859], [5.643, 9.071, 8.642], [2.695, 8.83, 10.869], [2.117, 8.838, 8.459], [7.311, 4.863, 5.37], [4.976, 3.59, 5.319], [1.847, 2.175, 7.663], [2.095, 8.552, 6.86], [9.515, 7.53, 9.416], [8.22, 6.577, 15.024], [7.902, 0.571, 10.243], [9.296, 1.217, 6.201], [9.223, 6.144, 12.585], [3.056, 3.833, 9.571], [4.357, 10.012, 8.96], [9.771, 6.56, 8.185], [8.371, 6.739, 10.212], [6.4, 3.652, 8.152], [5.002, 7.804, 6.108], [8.697, 2.614, 5.625], [0.344, 7.695, 10.318], [8.28, 0.032, 5.651], [10.412, 0.198, 9.992], [7.268, 7.854, 12.309], [2.656, 6.225, 10.384], [9.029, 0.027, 9.177], [7.318, 0.856, 11.755], [1.576, 7.171, 12.535], [6.719, 10.214, 6.056], [3.318, 1.574, 5.797], [5.481, 2.404, 7.581], [0.795, 1.63, 12.002], [9.54, 6.288, 14.174], [8.514, 4.124, 6.182], [2.376, 0.735, 9.983], [6.064, 8.851, 5.431], [7.234, 3.704, 11.168], [7.931, 3.816, 16.265], [1.253, 4.799, 7.892], [1.48, 7.927, 13.93], [6.682, 2.225, 21.566], [4.025, 9.28, 19.262], [8.147, 2.222, 22.959], [1.838, 0.887, 15.86], [10.426, 2.236, 17.511], [1.429, 5.725, 21.569], [1.429, 9.229, 21.566], [1.432, 2.228, 21.576], [9.405, 9.238, 21.368], [4.193, 7.479, 23.325], [3.354, 6.339, 17.673], [5.04, 0.494, 19.625], [8.43, 7.189, 18.594], [6.999, 3.97, 23.388], [4.156, 9.239, 21.369], [3.348, 5.629, 15.884], [2.453, 7.202, 14.999], [4.191, 3.977, 23.336], [5.569, 7.473, 21.859], [8.152, 5.722, 22.958], [5.148, 7.509, 19.698], [1.754, 7.478, 23.378], [9.407, 2.226, 21.376], [5.563, 0.475, 21.858], [4.052, 2.442, 19.302], [6.788, 8.79, 15.94], [5.044, 6.56, 15.289], [0.313, 0.478, 21.861], [6.767, 3.669, 13.85], [10.706, 3.773, 16.165], [9.38, 9.026, 19.093], [7.004, 7.473, 23.384], [9.803, 5.725, 19.121], [1.124, 0.447, 17.7], [8.152, 9.227, 22.955], [9.428, 2.404, 19.277], [4.995, 9.18, 17.577], [10.395, 0.5, 19.588], [2.901, 5.725, 22.955], [6.679, 9.224, 21.569], [2.9, 2.226, 22.963], [9.439, 3.977, 23.332], [3.077, 4.124, 19.27], [1.748, 0.475, 23.387], [10.247, 2.444, 14.431], [4.565, 3.95, 15.376], [7.612, 1.841, 18.528], [8.34, 4.242, 19.165], [9.438, 0.474, 23.333], [10.655, 7.5, 19.744], [2.792, 1.67, 17.996], [4.377, 5.598, 19.188], [6.996, 0.475, 23.384], [7.54, 9.606, 18.513], [4.19, 0.478, 23.332], [1.751, 3.979, 23.39], [0.316, 7.478, 21.856], [6.877, 3.702, 17.992], [6.381, 0.422, 17.386], [0.315, 3.974, 21.864], [10.396, 5.317, 17.297], [9.406, 5.728, 21.372], [9.444, 7.479, 23.325], [4.159, 5.723, 21.372], [2.9, 9.23, 22.953], [4.156, 2.23, 21.377], [5.564, 3.971, 21.863], [5.243, 2.408, 17.576], [6.68, 5.721, 21.573], [3.63, 2.116, 16.052], [10.7, 3.934, 19.803], [3.368, 1.943, 13.963], [1.483, 1.027, 13.823], [4.929, 0.607, 15.825], [2.145, 3.89, 16.064], [6.604, 5.226, 15.228], [8.723, 9.346, 15.229], [10.451, 3.637, 12.515], [10.404, 4.963, 14.438], [10.148, 9.547, 17.278], [5.994, 5.581, 17.736], [8.094, 2.281, 14.59], [10.416, 7.677, 14.41], [1.819, 9.479, 13.889], [4.8, 3.229, 13.232], [2.232, 9.589, 18.654], [5.569, 3.91, 19.728], [4.546, 8.874, 14.874], [6.571, 7.688, 17.791], [8.291, 0.775, 13.056], [7.764, 0.816, 15.989], [8.793, 3.405, 11.369]]}, "run_times": ["melt and quench of 2 cells with the learned potential PET-MAD, 64 runs (164 atoms): 2,007 to 5,425 s each on 4 vCPUs (AMD EPYC, Intel Xeon).", "r²SCAN relaxation, 127 runs (164 atoms): 134 to 1,088 s each on 16 vCPUs (AMD EPYC, Intel Xeon).", "HSE06 single point, 4 runs (164 atoms): 428 to 749 s each on 16 vCPUs (AMD EPYC)."]}